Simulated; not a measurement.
{"formula": "Ca5SeS4", "space_group": "C2/m", "property": "point defect", "of": {"defect": "S vacancy", "site": ["S", "4i", 0.4006, 0, 0.0993]}, "method": {"name": "HSE06 supercell at one k-point, with the atoms held where r²SCAN left them after a search in PBEsol, and corrected for its size", "program": "VASP 6.6.1, with our DFT code for the band gap and the permittivities, and pydefect 0.10.1 for the correction", "known_error": "Seven anion vacancies' levels were 0.5 eV from measured ones on average."}, "notes": ["The remaining notes are on the crystal's structure and ground state.", "The gap in r²SCAN is typically 20 to 30% too narrow, by our tests."], "caution": "Some of these results are doubtful; see the notes after them.", "structure": {"cell": {"a": 13.471, "b": 4.06, "c": 9.952, "beta": 119.5}, "sites": [["Ca", "2a", 0, 0, 0], ["Ca", "4i", 0.2022, 0, 0.805], ["Ca", "4i", 0.3968, 0, 0.6038], ["Se", "2c", 0, 0, 0.5], ["S", "4i", 0.2004, 0, 0.298], ["S", "4i", 0.4006, 0, 0.0993]], "relaxed_in": "r²SCAN", "starting_structure": "a calculated one from the Alexandria database"}, "values": {"host_band_gap_eV": 3.23, "stable_charges": [2, 1, 0], "further_charges_may_be_stable": true, "transition_levels": [{"charges": "+2/+1", "above_valence_band_eV": 1.6, "below_conduction_band_eV": 1.64}, {"charges": "+1/0", "above_valence_band_eV": 2.61, "below_conduction_band_eV": 0.63}]}, "ground_state": {"method": "r²SCAN", "program": "our DFT code", "energy_above_hull_meV_per_atom": 6, "magnetic_order": "none"}, "notes_on_the_results": {"notes": ["Charges from +2 to 0 were calculated, in a supercell of 50 atoms whose images lie 10.0 Å apart. There, at one mean-value k-point, away from Γ, VASP relaxed seven defect structures with PBEsol, and then, with r²SCAN, the best at each charge that the defect held. A relaxation stops, often at its first step in the second functional, once it is predicted to gain under 4 meV more in the first or 8 meV in the second, and that gain is counted. One that runs out of steps may have up to 50 meV left. The size correction (after Kumagai and Oba) uses a static permittivity of 10.9 to 11.0 by axis. Of two sites it is on the one that is lowest at a charge of +2, by 0.03 eV in PBEsol. Its other charges were started only there, and on another site its levels may differ.", "VASP then ran HSE06 on three of the defect's structures and on the perfect cell, with the atoms held. Those are the states that were stable in r²SCAN or might become so, and the hybrid hasn't tested any other charge. The valence-band top is the perfect cell's highest level, moved by r²SCAN's step from its k-point to the true top, and the gap of 3.2 eV is HSE06's by our DFT code.", "As the Fermi level rises through the gap, the defect's charge goes from +2 to +1, then 0. (+2/+1) lies 1.60 eV above the valence-band top and 1.64 eV below the conduction-band bottom. (+1/0) lies 2.61 eV above the valence-band top and 0.63 eV below the conduction-band bottom. No negative state was found to be stable in the gap.", "Counting from the valence-band top, the study from r²SCAN's energies, in the same gap, has (+2/+1) at 1.55 eV; (+1/0) at 2.65 eV.", "At a charge of +2, its 6 nearest Ca (at first 2.83 to 2.87 Å away) move about 0.25 Å outwards. At a charge of +1, with one unpaired electron and 64% of the atoms' spin on six Ca, its 6 nearest Ca (at first 2.83 to 2.87 Å away) move about 0.1 Å outwards. At a charge of 0, its 6 nearest Ca (at first 2.83 to 2.87 Å away) move about 0.05 Å inwards.", "No run was made at a negative charge, since the search stops where PBEsol shows no level of the defect's own for more electrons, so such a state isn't ruled out.", "HSE06 often makes so wide a gap too narrow, by a few tenths of an eV or, in the widest, by over 2 eV, so levels may lie further from one edge or both than is given, and one just inside the true gap may be missed."]}, "run_times": {"this_property": ["Our DFT code, r²SCAN single point (10 atoms, 48 k-points): 5 s on 4 vCPUs (AMD EPYC).", "Our DFT code, HSE06 single point with band energies (10 atoms, 54 k-points, bands at 2 k-points): 95 s on 16 vCPUs (AMD EPYC).", "Our DFT code, r²SCAN single point with band energies (10 atoms, 108 k-points, bands at 4 k-points): 15 s on 4 vCPUs (AMD EPYC).", "Our DFT code, r²SCAN DFPT Γ-point phonons, permittivity and Born charges with their ground state (10 atoms, 48 k-points, further k-points of its own for the field's response): 38 s on 16 vCPUs (AMD EPYC).", "pydefect, finite-size charge corrections, 9 runs: 2 to 3 s each on 4 vCPUs, summing to 22 s.", "Its runs, timed or not, include those on the perfect crystal, and the semilocal search for the defect's structures."]}}